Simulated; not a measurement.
{"material": "amorphous SiO₂/largely crystalline HfO₂ with an oxide layer of 75% Al and 25% Sr", "family": "dipole layers between amorphous silica and largely crystalline hafnia", "design": {"dopant": "Al", "codopant": "Sr", "share": 25}, "added_cations_1e14_per_cm2": {"Al": 5.44, "Sr": 1.81}, "method": "Learned potentials made this structure. NEP89 quenched the two films, and PET-MAD relaxed them, and then, with every mass set to 25 u, melted the middle of the stack at 5000 K, held it at 3200 K for 4.5 ps, cooled it to 1400 K in 9 ps and then to 100 K, and relaxed it. r²SCAN at 500 eV (PAW, Γ point, dipole correction) then relaxed it for up to 12 steps, towards 0.12 eV/Å. Atoms tagged 0 stayed where the potentials put them, and those tagged 2 moved as one body. The undoped stacks' and crystalline oxides' values were calculated beforehand in the DFT code, with the same PAW files. A threshold shift is the vacuum step of a blank, which is the same stack with a layer of HfO₂, less this stack's.", "check_against_measurements": "This method missed its check: for six elements, differences between mean shifts were 0.32 V off, where 0.25 was allowed and predicting no change gives 0.44. That supports a large change's direction, and not its size. The other quantities are unchecked. Measured with Al alone, in other stacks: +40 mV for each 10¹⁴/cm² (Suarez-Segovia et al., IEEE Electron Device Letters), and +0.12 V for 0.56 nm of its oxide (Zheng et al., IEEE Transactions on Electron Devices, 2022). Measured with Sr alone, in other stacks: the most negative of five caps of unknown dose (Kirsch et al., Applied Physics Letters, 2008), whose shifts were 0.25 to 0.6 V in size (Sivasubramani et al., VLSI Symposium 2007).", "limits": "There is no silicon channel, gate metal or fixed charge, and the layer was put at the interface by hand. The potentials have no explicit long-range electrostatics. PET-MAD's energies favour large dipoles more than r²SCAN's do, so it probably exaggerates differences between layers. The slab's free faces can set its gap. The melt's height is fixed by an assumed volume for each oxide, which the added thickness mostly repeats.", "note": "This is one small glass. Its step scatters from glass to glass by 0.6 to 1.2 V, depending on the layer, so only the mean of many is a prediction. A state's shares are as the DFT code divides it among the atoms, and another division would give other shares.", "zero_of_the_shifts": "The blank only adds HfO₂ to HfO₂, which should shift nothing, yet its vacuum step lies 0.26 ± 0.05 V from that of the stack with no layer, for an unknown cause. So the zero of these shifts is unsure by about that much, and those from the blank were mostly more negative than the measured ones. This layer's mean shift is negative from the blank and positive from the stack with no layer, so the calculation doesn't show which way it moves a threshold.", "threshold_shift_of_all_cells_V": {"mean": -0.218, "standard_error": 0.081, "cells": 128, "mean_from_the_stack_with_no_layer": 0.046}, "r2SCAN": {"vacuum_step_hafnia_less_silica_eV": -1.678, "slab_gap_eV": 3.569, "highest_filled_state_shares": {"O": 0.94, "Si": 0.04, "Hf": 0.0, "Sr": 0.01, "Al": 0.0}, "lowest_empty_state_shares": {"O": 0.39, "Si": 0.0, "Hf": 0.61, "Sr": 0.0, "Al": 0.0}, "threshold_shift_V": -0.025, "largest_force_left_eV_per_angstrom": 0.098, "dopants": {"Al": {"effective_coordination_number": 3.97, "oxygen_bond_angstrom": 1.767, "share_of_its_oxygens_on_Si": 0.45, "share_of_its_oxygens_on_Hf": 0.5}, "Sr": {"effective_coordination_number": 5.73, "oxygen_bond_angstrom": 2.527, "share_of_its_oxygens_on_Si": 0.5, "share_of_its_oxygens_on_Hf": 0.5}}, "Si_O_Si_bridges": 43, "oxygens_on_one_Si": 10, "O_O_bonds": 0}, "structure_from_the_learned_potentials": {"cell_angstrom": [10.5, 10.5, 28.0], "elements": "O O O O O Si Si Si Si O Si Si O O O O O O O O Si Si O O Si Si O O O O Si O O Si Si O O Si O O Si Si Si Si O Si O O O O O O Si Si O O O Si O O O O O Si O O O O O Si O O Hf O Hf Hf Hf Hf O O O O O O O O O O O Hf O O O O O O O O O O O O O O Hf Hf Hf O O O O O Hf Hf Hf O O O O O Hf Hf Hf Hf Hf Hf O Hf O Hf Hf O O O O O Hf Hf O O Hf O O O Sr Al O Al O O Sr Al O Al O Al Al O O O O O O", "tags": "0110100111100100111001010110001111000011111110111000011100000000001110012211112111212112212221211212122112122121212112121221222211221111212221121111111111111111111", "positions_angstrom": [[1.5, 6.109, 8.338], [9.338, 1.868, 12.229], [0.878, 10.49, 11.188], [9.453, 1.032, 5.011], [0.405, 7.646, 12.582], [4.208, 8.184, 6.016], [9.647, 2.476, 5.806], [8.8, 5.633, 10.958], [1.823, 7.693, 13.335], [3.946, 9.148, 10.469], [7.863, 3.635, 9.19], [3.072, 6.487, 8.205], [7.533, 4.379, 7.708], [9.635, 4.607, 11.918], [8.498, 3.562, 5.393], [2.8, 2.696, 7.33], [2.246, 1.458, 9.597], [1.033, 2.749, 11.405], [5.506, 7.322, 11.757], [9.347, 2.106, 7.369], [7.524, 4.675, 6.121], [9.952, 3.101, 11.33], [7.769, 8.031, 7.45], [3.04, 1.232, 12.123], [6.704, 9.218, 7.48], [0.207, 7.057, 8.715], [8.131, 6.749, 12.068], [3.265, 4.152, 5.246], [8.193, 6.123, 5.737], [9.105, 8.671, 5.21], [1.784, 1.349, 11.128], [4.878, 3.109, 12.508], [9.499, 0.387, 9.442], [4.627, 1.527, 12.149], [9.963, 10.041, 5.523], [0.976, 9.902, 5.003], [5.645, 8.907, 6.295], [2.952, 1.328, 8.195], [5.203, 0.871, 10.759], [5.636, 0.773, 13.142], [6.556, 6.771, 12.894], [4.026, 7.589, 11.038], [10.346, 9.69, 10.213], [5.052, 4.066, 13.844], [9.738, 6.371, 9.837], [2.338, 2.895, 5.774], [9.101, 9.08, 11.025], [3.713, 6.68, 9.713], [7.551, 4.923, 10.226], [3.351, 7.867, 7.37], [0.69, 3.065, 5.642], [9.98, 10.101, 7.145], [4.397, 5.188, 5.884], [4.847, 10.227, 9.644], [6.027, 9.301, 8.998], [6.085, 5.294, 13.417], [5.934, 4.643, 5.681], [2.359, 10.478, 5.618], [3.961, 5.355, 7.453], [3.424, 9.337, 5.196], [2.252, 0.192, 7.251], [2.692, 1.472, 5.024], [4.458, 0.77, 8.459], [8.807, 7.499, 6.343], [10.143, 7.243, 7.206], [4.354, 6.725, 5.27], [0.575, 8.539, 9.325], [9.44, 3.302, 9.781], [7.134, 2.274, 9.446], [9.003, 0.622, 7.926], [7.481, 0.161, 7.497], [2.937, 7.289, 12.185], [3.902, 5.056, 22.568], [5.052, 3.305, 22.993], [7.868, 8.656, 18.875], [5.728, 3.337, 17.346], [0.18, 6.919, 16.733], [10.395, 10.103, 17.724], [10.302, 3.314, 22.997], [4.376, 1.831, 17.793], [3.662, 9.443, 16.95], [9.402, 1.328, 17.247], [2.61, 3.312, 22.943], [9.346, 3.284, 19.08], [5.373, 5.056, 21.179], [6.731, 3.351, 19.278], [9.605, 8.047, 18.118], [5.372, 8.558, 21.176], [10.299, 10.313, 22.992], [5.306, 10.359, 17.658], [7.857, 10.312, 22.942], [7.899, 8.562, 20.985], [5.374, 1.559, 21.174], [6.986, 1.733, 17.382], [2.608, 10.309, 22.939], [9.162, 10.314, 19.278], [9.686, 5.387, 17.56], [2.652, 1.564, 20.984], [3.638, 1.142, 15.024], [2.65, 8.563, 20.98], [1.558, 1.006, 17.233], [5.05, 10.308, 22.989], [5.047, 6.806, 22.991], [4.414, 4.66, 18.046], [5.488, 6.593, 17.563], [1.238, 10.314, 21.466], [2.708, 1.384, 18.849], [7.901, 5.06, 20.987], [10.298, 6.81, 22.993], [3.974, 7.035, 18.823], [7.856, 6.815, 22.942], [8.346, 1.62, 14.699], [6.491, 3.308, 21.467], [8.247, 1.654, 18.972], [1.241, 3.315, 21.468], [6.662, 10.376, 19.293], [7.076, 6.74, 19.306], [7.902, 1.564, 20.986], [6.191, 0.152, 15.791], [7.86, 3.312, 22.944], [2.653, 5.264, 18.817], [3.9, 8.557, 22.565], [9.151, 8.561, 22.57], [8.217, 4.938, 18.837], [6.487, 6.808, 21.468], [9.154, 5.06, 22.571], [2.606, 6.813, 22.935], [3.906, 1.558, 22.568], [1.475, 6.871, 19.267], [2.25, 10.4, 15.425], [6.489, 10.309, 21.467], [0.122, 8.563, 21.18], [1.891, 3.328, 19.119], [6.894, 5.034, 17.238], [1.346, 10.209, 19.331], [4.459, 6.607, 15.967], [9.154, 1.563, 22.571], [2.717, 8.651, 18.693], [0.124, 1.567, 21.18], [2.651, 5.058, 20.982], [1.236, 6.812, 21.464], [9.48, 7.347, 15.294], [3.92, 10.239, 19.269], [0.122, 5.062, 21.178], [0.332, 3.207, 16.896], [3.023, 5.803, 15.421], [3.633, 4.559, 14.377], [8.284, 8.588, 15.013], [0.599, 0.786, 14.672], [8.948, 9.59, 13.624], [7.562, 0.634, 11.186], [9.32, 8.228, 12.52], [6.985, 7.781, 14.067], [9.601, 0.882, 13.788], [2.282, 9.098, 13.959], [5.335, 1.255, 14.774], [7.925, 0.819, 16.13], [6.286, 8.474, 17.557], [1.289, 8.722, 16.98], [5.645, 3.079, 15.112], [1.917, 5.421, 16.864], [1.742, 6.675, 14.625], [8.533, 9.649, 16.431]]}, "structure_after_r2SCAN": {"cell_angstrom": [10.5, 10.5, 28.0], "elements": "O O O O O Si Si Si Si O Si Si O O O O O O O O Si Si O O Si Si O O O O Si O O Si Si O O Si O O Si Si Si Si O Si O O O O O O Si Si O O O Si O O O O O Si O O O O O Si O O Hf O Hf Hf Hf Hf O O O O O O O O O O O Hf O O O O O O O O O O O O O O Hf Hf Hf O O O O O Hf Hf Hf O O O O O Hf Hf Hf Hf Hf Hf O Hf O Hf Hf O O O O O Hf Hf O O Hf O O O Sr Al O Al O O Sr Al O Al O Al Al O O O O O O", "tags": "0110100111100100111001010110001111000011111110111000011100000000001110012211112111212112212221211212122112122121212112121221222211221111212221121111111111111111111", "positions_angstrom": [[1.5, 6.109, 8.338], [9.301, 1.917, 12.119], [0.828, 10.512, 11.182], [9.453, 1.032, 5.011], [0.36, 7.79, 12.42], [4.208, 8.184, 6.016], [9.647, 2.476, 5.806], [8.766, 5.673, 10.936], [1.761, 7.826, 13.194], [3.876, 9.162, 10.402], [7.842, 3.672, 9.188], [3.072, 6.487, 8.205], [7.533, 4.379, 7.708], [9.607, 4.647, 11.894], [8.498, 3.562, 5.393], [2.8, 2.696, 7.33], [2.203, 1.458, 9.569], [1.009, 2.79, 11.359], [5.482, 7.402, 11.661], [9.347, 2.106, 7.369], [7.524, 4.675, 6.121], [9.933, 3.158, 11.266], [7.769, 8.031, 7.45], [2.998, 1.256, 12.064], [6.704, 9.218, 7.48], [0.209, 7.064, 8.71], [8.088, 6.79, 12.051], [3.265, 4.152, 5.246], [8.193, 6.123, 5.737], [9.105, 8.671, 5.21], [1.729, 1.37, 11.092], [4.755, 3.212, 12.36], [9.509, 0.418, 9.434], [4.569, 1.606, 12.047], [9.963, 10.041, 5.523], [0.976, 9.902, 5.003], [5.645, 8.907, 6.295], [2.952, 1.328, 8.195], [5.17, 0.866, 10.719], [5.587, 0.922, 13.074], [6.491, 6.846, 12.818], [3.99, 7.619, 10.983], [10.319, 9.69, 10.195], [4.915, 4.187, 13.683], [9.716, 6.39, 9.818], [2.338, 2.895, 5.774], [9.032, 9.079, 10.938], [3.711, 6.666, 9.701], [7.514, 4.96, 10.219], [3.351, 7.867, 7.37], [0.69, 3.065, 5.642], [9.98, 10.101, 7.145], [4.397, 5.188, 5.884], [4.827, 10.215, 9.62], [6.018, 9.293, 8.994], [5.998, 5.372, 13.302], [5.934, 4.643, 5.681], [2.359, 10.478, 5.618], [3.961, 5.355, 7.453], [3.424, 9.337, 5.196], [2.252, 0.192, 7.251], [2.692, 1.472, 5.024], [4.458, 0.77, 8.459], [8.807, 7.499, 6.343], [10.143, 7.243, 7.206], [4.354, 6.725, 5.27], [0.575, 8.549, 9.317], [9.432, 3.382, 9.725], [7.124, 2.31, 9.469], [9.003, 0.622, 7.926], [7.481, 0.161, 7.497], [2.909, 7.321, 12.134], [3.732, 5.284, 22.35], [4.882, 3.532, 22.775], [7.735, 8.878, 18.654], [5.569, 3.55, 17.166], [0.057, 7.115, 16.54], [10.249, 10.331, 17.502], [10.132, 3.542, 22.779], [4.238, 2.043, 17.62], [3.518, 9.591, 16.784], [9.261, 1.544, 17.035], [2.44, 3.54, 22.726], [9.188, 3.517, 18.865], [5.202, 5.284, 20.961], [6.573, 3.582, 19.073], [9.468, 8.26, 17.911], [5.201, 8.785, 20.958], [10.128, 10.541, 22.774], [5.139, 10.544, 17.497], [7.686, 10.54, 22.724], [7.728, 8.789, 20.767], [5.203, 1.787, 20.956], [6.865, 1.99, 17.171], [2.437, 10.537, 22.721], [9.013, 10.537, 19.06], [9.519, 5.608, 17.338], [2.481, 1.792, 20.766], [3.495, 1.294, 14.884], [2.479, 8.791, 20.762], [1.431, 1.221, 17.036], [4.879, 10.536, 22.771], [4.877, 7.034, 22.774], [4.255, 4.878, 17.858], [5.322, 6.809, 17.365], [1.067, 10.542, 21.248], [2.555, 1.61, 18.643], [7.73, 5.288, 20.769], [10.128, 7.038, 22.775], [3.815, 7.245, 18.636], [7.685, 7.042, 22.724], [8.203, 1.757, 14.5], [6.321, 3.536, 21.249], [8.106, 1.883, 18.765], [1.07, 3.542, 21.25], [6.512, 10.602, 19.082], [6.927, 6.961, 19.091], [7.732, 1.791, 20.768], [6.047, 0.337, 15.667], [7.689, 3.54, 22.726], [2.505, 5.479, 18.623], [3.73, 8.785, 22.347], [8.98, 8.789, 22.352], [8.044, 5.17, 18.619], [6.316, 7.036, 21.25], [8.983, 5.288, 22.353], [2.436, 7.041, 22.717], [3.735, 1.786, 22.35], [1.303, 7.091, 19.034], [2.145, 10.502, 15.277], [6.318, 10.537, 21.249], [-0.049, 8.791, 20.962], [1.732, 3.544, 18.917], [6.726, 5.255, 17.026], [1.181, 10.429, 19.12], [4.302, 6.786, 15.768], [8.984, 1.791, 22.353], [2.547, 8.855, 18.516], [-0.047, 1.795, 20.962], [2.481, 5.286, 20.764], [1.066, 7.04, 21.246], [9.371, 7.556, 15.085], [3.752, 10.454, 19.084], [-0.049, 5.29, 20.96], [0.167, 3.428, 16.694], [2.885, 5.943, 15.247], [3.496, 4.708, 14.194], [8.117, 8.756, 14.888], [0.419, 0.778, 14.597], [8.78, 9.706, 13.472], [7.522, 0.644, 11.15], [9.245, 8.284, 12.468], [6.847, 7.877, 13.992], [9.469, 0.961, 13.668], [2.245, 9.235, 13.784], [5.183, 1.429, 14.663], [7.771, 1.021, 15.955], [6.132, 8.677, 17.367], [1.143, 8.933, 16.769], [5.491, 3.235, 14.967], [1.77, 5.594, 16.682], [1.602, 6.843, 14.496], [8.361, 9.845, 16.281]]}, "run_times": ["melt and quench of 2 cells with the learned potential PET-MAD, 64 runs (163 atoms): 3,071 to 5,896 s each on 4 vCPUs (AMD EPYC, Intel Xeon).", "r²SCAN relaxation, 128 runs (163 atoms): 116 to 960 s each on 16 vCPUs (AMD EPYC, Intel Xeon).", "HSE06 single point, 4 runs (163 atoms): 497 to 855 s each on 16 vCPUs (AMD EPYC, Intel Xeon)."]}